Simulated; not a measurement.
{"formula": "KBa3IrO6", "space_group": "R-3c", "property": "relaxed structure and formation energy", "method": {"name": "r²SCAN", "program": "our DFT code", "known_error": "On oxides and halides in our tests, it missed measured formation enthalpies by 0.07 eV per atom and volumes by 1% on average. Its competing phases and elements may have used any of our builds. Put on one zero, their energies agreed within 0.13 meV per atom in nine of ten, but about one magnetic run in fifty ended in another state."}, "notes": ["A learned potential took the relaxation's first steps, and DFT finished it. No distortion of lower symmetry was looked for, except any that an order of spins or orbitals brings, so the crystal may be unstable against one.", "The values with spin–orbit coupling rest on a further run, with no atom moved and the spins started along c. All the others leave it out. In our tests on six compounds, our DFT code and VASP differed by 0.01 eV per atom on average in the coupling's effect on the formation energy.", "The hull is built from a list of measured and predicted phases of these elements, in the same method. Most of those were relaxed by a learned potential and then loosely by DFT, which in a few left the potential's cell as it was.", "In our tests the cohesive energies of 22 transition metals missed by 0.4 eV per atom on average, and a compound carries its elements' errors in proportion.", "The formation energy is relative to bcc K, bcc Ba, fcc Ir and O₂ molecules.", "Our list of phases has no other structure of this formula, so none was compared.", "Its gap is called direct or indirect in the zone of the magnetic cell, which is twice as large as the crystal's primitive cell and folds its bands.", "With spin–orbit coupling a gap in r²SCAN is usually too narrow, so it needn't be nearer the real one than the gap without.", "The magnetic orders were compared without spin–orbit coupling, which is strong on Ir, and can change which is lowest.", "r²SCAN can choose the wrong magnetic order, or give one to a crystal that really has none."], "caution": "Some of these results are doubtful; see the notes after them.", "values": {"formation_energy_eV_per_atom": -2.2, "energy_above_hull_meV_per_atom": 0, "cohesive_energy_eV_per_atom": 5.03, "band_gap_eV": 0.38, "gap_is_direct": false, "least_direct_gap_eV": 0.42, "density_g_per_cm3": 6.59, "volume_Å3_per_atom": 16.93, "magnetic_order": "antiferromagnetic", "kind_of_order_is_decided_in_this_method": true, "net_moment_μB_per_formula_unit": 0.0, "formation_energy_with_spin_orbit_eV_per_atom": -2.211, "band_gap_with_spin_orbit_eV": 0.28, "dimensions_of_bonding": 3, "is_polar": false, "nearest_neighbours_Å": {"Ir–O": 2.01, "K–O": 2.61, "Ba–O": 2.72}, "neighbours": {"K": "6 O at 2.61 Å", "Ba": "8 O at 2.72 to 2.85 Å", "Ir": "6 O at 2.01 Å [IrO₆ octahedron]", "O": "1 Ir at 2.01 Å, 1 K at 2.61 Å and 4 Ba at 2.72 to 2.85 Å"}, "shortest_distances_of_other_pairs_Å": {"K–Ir": 3.17, "Ba–Ir": 3.41, "K–Ba": 3.63, "Ba–Ba": 3.87}, "lowest_mixture_of_other_formulas": [{"formula": "Ba3IrO6", "space_group": "C2/m", "share_of_atoms": 0.455, "formation_energy_eV_per_atom": -2.226, "structure_is_from": "OQMD"}, {"formula": "K2BaIrO4", "space_group": "I-4m2", "share_of_atoms": 0.364, "formation_energy_eV_per_atom": -1.761, "structure_is_from": "Alexandria"}, {"formula": "BaO", "space_group": "Fm-3m", "share_of_atoms": 0.182, "formation_energy_eV_per_atom": -2.759, "structure_is_from": "the Materials Project"}], "energy_above_that_mixture_meV_per_atom": -47}, "structure": {"cell": {"a": 10.089, "c": 12.678}, "sites": [["K", "6a", 0, 0, 0.25], ["Ba", "18e", 0.3595, 0, 0.25], ["Ir", "6b", 0, 0, 0], ["O", "36f", 0.0185, 0.1721, 0.4095]], "relaxed_in": "r²SCAN", "before_relaxation": {"source": "a guess, made by putting other elements into another crystal's structure, and relaxing or resizing it with learned potentials", "space_group": "R-3c", "cell": {"a": 10.053, "c": 12.668}, "sites": [["K", "6a", 0, 0, 0.25], ["Ba", "18e", 0.3579, 0, 0.25], ["Ir", "6b", 0, 0, 0], ["O", "36f", 0.0184, 0.1723, 0.4096]]}}, "notes_on_the_results": {"notes": ["Through its 8 O, Ba shares faces with 4 Ba and 2 Ir, edges with 4 Ba, and corners with 4 Ba and 2 Ir. Through its 6 O, Ir shares faces with 6 Ba, and corners with 6 Ba. That count leaves out K.", "The relaxed crystal is itself among the listed phases, one built by analogy with a form of KSr₃IrO₆.", "In its magnetic order, a distortion strains the crystal by up to 0.3% and shifts atoms by up to 0.06 Å, which is averaged out in the structure that is given. Before that averaging, Ir has 6 O (2 at 1.96 and 4 at 2.04 Å).", "Spin–orbit coupling changes the gap by at most a third, and on average narrows the direct gaps by under a third of the least one, so the bands are taken not to be inverted by it. Its band edges weren't searched for again with spin–orbit coupling, so its gap with that may be too wide.", "Without a U, the gap in r²SCAN of a compound with moments on an open d shell can be several times too narrow.", "By the formula's charges, its Ir has four 5d electrons, and in an octahedron spin–orbit coupling usually leaves such an ion with no moment (J = 0). So the real crystal may well have no moments on Ir, and no order of them. In our tests K₂OsBr₆ and Ba₂YIrO₆ kept their moments even with the coupling, though both are really non-magnetic (Warzanowski et al., doi:10.1103/PhysRevB.108.125120, 2023; and Hammerath et al., arXiv:1707.06027, 2017)."]}, "run_times": {"relaxation_and_ground_state": ["The learned potential PET-MAD, first guess at the structure, which DFT may not use (22 atoms): 14 s on 4 vCPUs (AMD EPYC).", "Our DFT code, r²SCAN single point, 5 runs (22 atoms): from 35 s (32 k-points, spin-polarised) to 59 s (4×4×4 k-mesh, spin-polarised, light settings) on 4 vCPUs (Intel Xeon), summing to 3.9 min.", "Our DFT code, r²SCAN single point, 14 runs (spin-polarised): from 6 s (22 atoms, 54 k-points, light settings) to 2.5 min (44 atoms, 128 k-points) on 16 vCPUs, summing to 9.3 min.", "Our DFT code, r²SCAN relaxation, 3 runs (spin-polarised): from 20 s (22 atoms, 108 k-points, 5 steps) to 3.2 min (44 atoms, 54 k-points, 12 steps) on 16 vCPUs (Intel Xeon), summing to 4.8 min.", "Our DFT code, r²SCAN single point with band energies, 3 runs (44 atoms, spin-polarised): from 52 s (16 k-points, bands at 12 k-points) to 3.0 min (128 k-points, bands at 74 k-points) on 16 vCPUs (Intel Xeon), summing to 6.6 min.", "Our DFT code, r²SCAN+SOC single point with band energies (44 atoms, 16 k-points, bands at 12 k-points): 2.8 min on 16 vCPUs (Intel Xeon).", "Together these used 6.5 vCPU-hours."]}}